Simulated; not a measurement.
{"formula": "Ba6Nb5S17", "space_group": "P1", "property": "a calculation that gave no result", "of": {"calculation": "a core-hole calculation", "settings": {"element": "S", "functional": "hse06"}}, "method": {"name": "a core-hole calculation in HSE06, for the crystal as relaxed in r²SCAN+rVV10", "program": "dft"}, "notes": ["The remaining notes are on the crystal's structure and ground state.", "r²SCAN+rVV10 can choose the wrong magnetic order, or give one to a crystal that really has none."], "caution": "The crystal's structure or ground state is in some doubt; see the notes after the results.", "structure": {"cell": {"a": 8.772, "b": 8.949, "c": 8.915, "alpha": 83.53, "beta": 82.62, "gamma": 84.69}, "sites": [["Ba", "1a", 0, 0, 0], ["Ba", "1a", 0.1486, 0.8399, 0.5011], ["Ba", "1a", 0.3308, 0.3667, 0.331], ["Ba", "1a", 0.494, 0.175, 0.8656], ["Ba", "1a", 0.6635, 0.6719, 0.6834], ["Ba", "1a", 0.8201, 0.519, 0.178], ["Nb", "1a", 0.0838, 0.4223, 0.7559], ["Nb", "1a", 0.2454, 0.6074, 0.9166], ["Nb", "1a", 0.4342, 0.7804, 0.118], ["Nb", "1a", 0.7703, 0.0938, 0.3866], ["Nb", "1a", 0.9028, 0.2568, 0.5981], ["S", "1a", 0.0051, 0.1944, 0.3319], ["S", "1a", 0.1616, 0.3425, 0.0069], ["S", "1a", 0.1564, 0.6768, 0.1708], ["S", "1a", 0.1719, 0.173, 0.6564], ["S", "1a", 0.3074, 0.0102, 0.1761], ["S", "1a", 0.3367, 0.8517, 0.8208], ["S", "1a", 0.3368, 0.5097, 0.6668], ["S", "1a", 0.494, 0.6827, 0.3541], ["S", "1a", 0.498, 0.5222, 0.0068], ["S", "1a", 0.643, 0.1889, 0.1839], ["S", "1a", 0.642, 0.3196, 0.519], ["S", "1a", 0.6676, 0.8534, 0.0056], ["S", "1a", 0.8039, 0.0047, 0.6632], ["S", "1a", 0.8262, 0.3257, 0.8549], ["S", "1a", 0.8303, 0.8468, 0.3404], ["S", "1a", 0.9847, 0.6752, 0.8395], ["S", "1a", 0.9811, 0.5141, 0.5091]], "relaxed_in": "r²SCAN+rVV10", "starting_structure": "a calculated one from the Materials Project"}, "ground_state": {"method": "r²SCAN+rVV10", "program": "dft", "energy_above_hull_meV_per_atom": 24, "magnetic_order": "antiferromagnetic", "kind_of_order_is_decided_in_this_method": false}, "notes_on_the_results": {"notes": ["The DFT code gave no binding energy, since with the hole the supercell's moments or occupations changed by more than it allows for a hole.", "The remaining notes are on the crystal's structure and ground state.", "In r²SCAN+rVV10, a gap as narrow as this crystal's is often half the real one, or less."]}, "run_times": {"this_calculation": ["HSE06 single point (56 atoms, 8 k-points, spin-polarised): 4.5 min on 16 vCPUs (Intel Xeon).", "PBEsol+U DFPT permittivity and Born charges with their ground state (56 atoms, 3×3×3 k-mesh, further k-points of its own for the field's response, spin-polarised): 57 min on 16 vCPUs (Intel Xeon).", "pydefect, image-charge correction: 2 s on 4 vCPUs (AMD EPYC).", "HSE06 ΔSCF core-level binding energy from a ground state and a core-hole run, with its final state rejected (56 atoms, 8 k-points, spin-polarised): 61 min on 32 vCPUs (AMD EPYC).", "Together these used 49 vCPU-hours."]}}